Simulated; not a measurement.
{"material": "amorphous Si₆₉Mg₃₁ oxynitride with 50% N", "nominal_atomic_percent": {"Mg": 13.18, "N": 28.74, "O": 28.74, "Si": 29.34}, "how_its_cells_were_made": "The learned potential PET-MAD-S 1.6 cooled 6 melts of about 100 atoms (starting temperature 3700 to 4300 K) at 82 to 94 K/ps, with its pressure corrected to DFT's, to 45% of their starting temperature, and then to 300 K in a few ps. VASP, in r²SCAN+rVV10 without spin, then relaxed each glass's atoms and volume at 0 K. Springs kept the hot anions from pairing. So fast a quench leaves more disorder than a real glass has, and the composition may really crystallise or unmix.", "cell": "Number 4 of 6. One cell's values scatter about the glass's.", "atoms_in_the_cell": {"Mg": 13, "N": 30, "O": 28, "Si": 30}, "structure": {"method": "A learned potential's quench, last relaxed in r²SCAN+rVV10 by our DFT code.", "cubic_cell_side_angstrom": 10.668, "positions_angstrom": {"Mg": [[6.46, 3.38, 5.24], [6.2, 6.25, 8.6], [1.03, 10.56, 3.08], [6.91, 3.07, 1.59], [6.73, 8.33, 3.62], [2.24, 2.39, 4.19], [1.27, 0.05, 6.55], [0.24, 10.51, 10.14], [2.46, 1.68, 0.61], [10.14, 1.85, 8.74], [8.29, 9.0, 9.43], [0.96, 4.08, 10.39], [9.14, 6.3, 8.3]], "N": [[4.87, 8.83, 4.23], [5.43, 7.52, 6.46], [3.2, 6.24, 5.05], [9.64, 6.07, 3.4], [3.77, 2.73, 8.74], [0.35, 2.03, 10.64], [3.14, 5.73, 2.05], [7.23, 1.31, 0.69], [6.73, 9.24, 0.15], [4.05, 8.12, 0.67], [7.83, 3.96, 6.74], [5.2, 10.65, 2.12], [7.72, 7.61, 8.04], [5.53, 1.91, 6.49], [7.25, 9.89, 6.6], [9.75, 3.37, 4.66], [4.56, 10.3, 6.67], [5.38, 4.38, 1.33], [1.65, 7.6, 0.6], [3.93, 0.87, 4.11], [8.79, 0.54, 4.7], [0.25, 5.91, 9.39], [8.39, 8.23, 5.11], [10.23, 3.99, 1.98], [1.83, 4.02, 8.16], [6.29, 0.97, 8.71], [10.14, 9.16, 3.23], [2.7, 1.92, 6.22], [3.4, 5.73, 9.82], [8.46, 2.71, 9.25]], "O": [[10.17, 9.9, 6.65], [4.12, 2.24, 1.7], [2.54, 3.64, 0.68], [10.25, 8.62, 9.86], [9.71, 1.01, 2.25], [7.79, 5.02, 1.5], [3.53, 3.8, 3.48], [1.33, 4.68, 4.1], [1.37, 1.84, 2.44], [9.98, 2.22, 6.72], [5.68, 5.11, 5.04], [6.08, 6.6, 10.5], [6.03, 3.74, 8.69], [0.59, 7.42, 4.95], [7.6, 9.93, 2.59], [2.69, 8.7, 5.98], [6.24, 2.39, 3.41], [0.75, 0.98, 4.78], [6.27, 7.17, 2.07], [7.86, 5.27, 9.18], [9.68, 6.7, 0.8], [2.68, 9.52, 2.61], [8.95, 0.19, 9.42], [1.64, 6.67, 7.21], [4.35, 5.24, 7.4], [10.28, 5.02, 6.95], [1.33, 1.13, 8.27], [2.06, 10.35, 0.3]], "Si": [[9.99, 1.68, 5.11], [0.2, 7.26, 10.46], [0.92, 5.42, 7.93], [2.84, 5.31, 3.64], [8.8, 9.87, 5.83], [4.11, 1.12, 5.84], [5.34, 2.35, 8.24], [2.61, 8.99, 0.96], [6.3, 5.7, 1.23], [5.73, 8.02, 0.61], [4.99, 1.54, 2.87], [4.7, 5.95, 5.94], [4.4, 8.82, 5.84], [6.67, 10.51, 1.25], [9.04, 10.46, 3.14], [3.48, 4.54, 8.7], [3.78, 3.99, 1.7], [9.39, 3.78, 6.31], [2.34, 2.36, 7.81], [4.17, 9.96, 3.27], [1.97, 7.23, 5.74], [10.46, 4.54, 3.64], [7.73, 1.29, 9.74], [3.09, 6.58, 0.55], [6.1, 0.3, 7.15], [9.86, 7.72, 4.12], [7.14, 8.12, 6.61], [7.65, 3.88, 8.45], [10.66, 2.25, 1.58], [9.32, 5.5, 1.79]]}}, "density": {"method": "The volume that VASP's r²SCAN+rVV10 gave after the learned potential's quench.", "known_error": "It was 4% from the measured density (root mean square) in 45 oxide glasses and dense films.", "g_per_cm3": 2.77}, "thermal_conductivity": {"method": "Calculated by the harmonic theory of Allen and Feldman, in r²SCAN+rVV10 without spin, by our plane-wave PAW DFT code. That relaxed the cell's atoms again at its volume, to 0.003 eV/Å, and found its force constants by perturbation theory, at 500 eV and Γ. They were interpolated to 4×4×4 wavevectors, with the long-ranged forces of the Born charges. A mode's diffusivity sums its couplings to the others by the heat flux, and we gave that sum's delta function a Gaussian's standard deviation of 1.5 meV, which is four spacings of the lower half of the modes. The modes have Bose–Einstein statistics, and the structure is frozen at every temperature. Anharmonicity, the long free paths of sound waves, any electrons' heat and a film's interfaces are left out.", "known_error": "It usually reads low, and it failed its check on films. For about 55 bulk oxide glasses at room temperature, it gave a median 0.8 of the measured value, and 0.65 to 1.1 for eight in ten. About a quarter of those were measured as diffusivities, which we multiplied by our own heat capacities. For 19 oxide and nitride films the median was 0.8 too, but that range was 0.5 to 1.6, and it predicted the changes between one laboratory's films no better than assuming none. In–Zn and In–Ga–Zn oxides read 0.45 to 0.75, and no oxide of Hf or Zr could be checked. Other temperatures are nearly unchecked, and the cold values can be much lower still, as Si₃N₄'s was at 100 K.", "at_300_k_w_per_m_k": 1.18, "along_x_y_and_z_at_300_k_w_per_m_k": [1.22, 1.34, 0.976], "by_temperature_w_per_m_k": {"100 K": 0.492, "150 K": 0.751, "200 K": 0.941, "250 K": 1.08, "300 K": 1.18, "400 K": 1.31, "500 K": 1.39, "600 K": 1.44}}, "dielectric_response": {"method": "Perturbation theory in r²SCAN+rVV10 by our DFT code, on a shifted 2×2×2 mesh, with the ions' part from the harmonic modes at Γ. One soft mode can dominate that part in a cell.", "known_error": "These weren't themselves checked against measurements. In 356 oxide cells both constants were a median 2% above those of a method in VASP, whose static constant erred by about 25% against measured oxides. That one was 1.6 to 1.8 times too high for five of nine films with much La or Zr, and only 0.4 to 0.6 of the four highest measured constants, those of Nb₂O₅, SrTa₂O₆, LaLuO₃ and a bismuth borate.", "electronic_dielectric_constant": 3.2, "static_dielectric_constant": 8.62, "mean_born_charges_e": {"Mg": 2.09, "N": -2.23, "O": -1.91, "Si": 3.1}}, "run_times": ["r²SCAN+rVV10 relaxation, perturbation theory with a field and Allen–Feldman sums in our DFT code (101 atoms): 413 s on 16 vCPUs (AMD EPYC)."]}